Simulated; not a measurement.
{"formula": "Sr3CaSe4", "space_group": "P4/mmm", "property": "band gap under pressure", "method": {"name": "r²SCAN+rVV10, from cells of slightly less and more volume with the shape and atoms relaxed, at 0 K", "program": "dft", "known_error": "In our tests of r²SCAN on nine mostly stiff crystals without moments, the gap's dE/d ln V was on average 1.0 eV from the measured one and its dE/dP 7 meV per GPa, though a soft crystal's error per GPa can be many times that."}, "notes": ["The remaining notes are on the crystal's structure and ground state.", "The gap in r²SCAN+rVV10 is typically 20 to 30% too narrow, by our tests."], "values": {"gap_slope_with_pressure_meV_per_GPa": -46.1, "gap_slope_with_log_volume_eV": 2.22, "least_direct_gap_slope_with_log_volume_eV": 2.22, "hydrostatic_bulk_modulus_GPa": 48.1}, "structure": {"cell": {"a": 4.364, "c": 12.317}, "sites": [["Sr", "1a", 0, 0, 0], ["Sr", "2h", 0.5, 0.5, 0.2532], ["Ca", "1b", 0, 0, 0.5], ["Se", "1c", 0.5, 0.5, 0], ["Se", "1d", 0.5, 0.5, 0.5], ["Se", "2g", 0, 0, 0.2561]], "relaxed_in": "r²SCAN+rVV10", "starting_structure": "a calculated one from the Open Quantum Materials Database"}, "ground_state": {"method": "r²SCAN+rVV10", "program": "dft", "energy_above_hull_meV_per_atom": 16, "band_gap_eV": 2.55, "magnetic_order": "none"}, "notes_on_the_results": {"notes": ["With 2% less and more volume (steps of 0.02 in ln V), and the shape and atoms relaxed, the pressure changes by +1.00 and −0.92 GPa, which is a bulk modulus of 48.1 GPa. Each 1% of volume changes a by 0.33% and c by 0.33%.", "The r²SCAN+rVV10 gap changes by −46 meV when squeezed and by +43 meV when stretched, so dE/d ln V is 2.22 eV and dE/dP is −46.1 meV per GPa.", "The gap stays direct, so the least direct gap has nearly the same slope."]}, "run_times": {"this_property": ["r²SCAN+rVV10 relaxation in a fixed cell, 5 runs (8 atoms, 243 k-points): from 5 s (1 step) to 9 s (3 steps) on 16 vCPUs (AMD EPYC), summing to 36 s.", "r²SCAN+rVV10 single point with band energies, 3 runs (8 atoms, 36 k-points, bands at 30 k-points): 10 to 14 s each on 4 vCPUs (AMD EPYC), summing to 34 s.", "Together these used 12 vCPU-minutes."]}}